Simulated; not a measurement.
{"formula": "TlAlS2", "space_group": "C2/c", "property": "lattice thermal conductivity", "of": {"temperature_K": 600}, "method": {"name": "the phonons' Boltzmann equation with three-phonon, four-phonon and isotope scattering, and wave-like tunnelling between branches, on forces from r²SCAN+rVV10", "program": "The DFT code, phono3py 4.13 and FourPhonon 1.3, with our own scripts for the force constants", "known_error": "In our tests near 300 K, some in PBEsol, crystals that were too anharmonic for this method or had imaginary modes came out at 0.3 to 4 times the measured value."}, "notes": ["The crystal is taken as perfectly ordered, and any mixing of its elements on one kind of site, as in a solid solution, would usually lower the conductivity, and greatly if their masses differ widely.", "An element's sites are numbered in the order in which the structure lists them.", "Wavevectors q are in the reciprocal axes of the conventional cell.", "The vibrations are calculated without spin–orbit coupling, which can shift them with such heavy atoms.", "The remaining notes are on the crystal's structure and ground state.", "The gap in r²SCAN+rVV10 is typically 20 to 30% too narrow, by our tests.", "With spin–orbit coupling a gap in r²SCAN+rVV10 is usually too narrow, so it needn't be nearer the real one than the gap without."], "caution": "Some of these results are doubtful; see the notes after them.", "structure": {"cell": {"a": 10.259, "b": 10.257, "c": 15.133, "beta": 99.88}, "sites": [["Tl", "8f", 0.0361, 0.1881, 0.3886], ["Tl", "8f", 0.2155, 0.439, 0.1131], ["Al", "8f", 0.102, 0.1886, 0.6632], ["Al", "8f", 0.1453, 0.4357, 0.8378], ["S", "4e", 0, 0.4344, 0.25], ["S", "4e", 0, 0.9419, 0.25], ["S", "8f", 0.0437, 0.3124, 0.9287], ["S", "8f", 0.2062, 0.0631, 0.5748], ["S", "8f", 0.246, 0.1884, 0.2488]], "relaxed_in": "r²SCAN+rVV10", "starting_structure": "a calculated one from the Materials Project"}, "values": {"conductivity_W_per_m_K": null}, "ground_state": {"method": "r²SCAN+rVV10", "program": "dft", "energy_above_hull_meV_per_atom": 0, "magnetic_order": "none"}, "notes_on_the_results": {"notes": ["The conductivity isn't settled, since at 600 K the calculated widths of its phonons are on average 21.8% of their frequencies, counting none as over 100%, and we trust this perturbation theory only up to 8%. Without four-phonon scattering, whose calculated rates are unsure once they are so high, the mean width would be 8.7%. The fitted force constants give no imaginary phonon.", "The solution itself came to 0.38 W/(m K), as a mean over directions. That and the figures below may be far off, and count as no values. In our tests, crystals that were too anharmonic mostly came out at 0.4 to 0.9 times their measured conductivities, but CuI at 4 times. The force constants were fitted to the forces in 70 randomly displaced supercells, with Born charges found by perturbation theory with r²SCAN.", "By direction, the solution came to 0.46 W/(m K) along a, 0.46 along b and 0.22 along c, and its principal values are 0.22, 0.46 and 0.46. The lowest lies 1° from the normal to a and b.", "The heat capacity is 1.64 MJ/(m³ K). In displacements as large as classical thermal motion's, the cubic forces are 25% of the harmonic ones. The strongest bonds set that figure, which says little of a loosely held atom. Over all the modes, most of which carry little heat, the phonons' widths are on average 21.8% of their frequencies, and would be 8.7% without four-phonon scattering. Four-phonon collisions make 39% of the scattering of those that carry the heat.", "Half of the heat is carried by phonons below 168 cm⁻¹, and nine tenths below 434, in a spectrum that reaches 505 and whose widest gap runs from 232 to 317. Half is carried by free paths of over 0.58 nm, in modes that hold 7.4% of the heat capacity. Half is carried by phonons that are faster than 1.3 km/s, and half by those that live longer than 0.45 ps. These medians follow whichever modes still carry the heat, so more scattering can raise them. Those figures are of the mean over directions. In the worst one, half of the heat is carried by modes that hold 0.78% of the heat capacity, and the carriers' velocities have a median component that way of 0.61 km/s, and their lifetimes a median of 0.40 ps. In the best, those are 4.9%, 1.0 km/s and 0.46 ps.", "By frequency, in steps of 50 cm⁻¹ from zero, the shares of the heat are 22, 7, 15, 23, 8, 0, 14, 0, 4 and 7%. By branch, counted from the lowest at each wavevector, the first 6 carry 8, 3, 0, 1, 0 and 0%, and the other 90 together 88%.", "These are the 8 modes with the largest shares of the heat on this mesh of 150 wavevectors, each with its number of equivalent wavevectors, its frequency, speed and lifetime, and their joint share: branch 1 at q = (1/5, 0, 0), ×2, 9 cm⁻¹, 1.5 km/s, 11 ps, 2.4%; branch 2 at q = (1/5, 1/5, 0), ×4, 14 cm⁻¹, 1.7 km/s, 3.9 ps, 2.1%; branch 1 at q = (0, 1/5, 0), ×2, 8 cm⁻¹, 1.3 km/s, 11 ps, 2.0%; branch 1 at q = (1/5, 1/5, 0), ×4, 13 cm⁻¹, 1.1 km/s, 3.6 ps, 0.8%; branch 1 at q = (1/5, 1/5, −1/3), ×4, 14 cm⁻¹, 1.1 km/s, 2.7 ps, 0.6%; branch 56 at q = (2/5, 2/5, −1/3), ×4, 195 cm⁻¹, 2.8 km/s, 0.54 ps, 0.5%; branch 56 at q = (3/5, 1/5, 1/3), ×4, 194 cm⁻¹, 2.7 km/s, 0.50 ps, 0.5%; branch 56 at q = (1/5, 3/5, −1/3), ×4, 195 cm⁻¹, 2.7 km/s, 0.50 ps, 0.5%. The modes nearest Γ also stand for the longer waves that the mesh misses, so their shares, and those of the lowest frequencies, depend on the mesh. The four-phonon rates are sampled at random, so the lifetime and share of a mode that is scattered mostly that way can be far off.", "It would be 39% higher without four-phonon scattering, the same with one isotope of each element, and the same by relaxation times, which treat every collision as resisting the flow. Tunnelling between modes gives 68% of it, or 0.26 W/(m K), which is left out of the shares of the heat above. In grains of 100 nm, whose walls scatter every phonon, it is 0.38 W/(m K), or 100% as much. That includes 0.26 W/(m K) of tunnelling, which was calculated again with the walls' scattering added to the modes' widths. Of the heat in those grains, tunnelling aside, half is carried below 170 cm⁻¹ and nine tenths below 435, and the lowest three branches carry 10%. With tunnelling, the conductivity within such a grain is 0.46 W/(m K) along a, 0.46 along b and 0.22 along c. Tunnelling isn't calculated again for the mean values without four-phonon scattering and with one isotope of each element, but is held at 0.26 W/(m K).", "By the fitted force constants, the lowest optical mode at Γ is 18 cm⁻¹, with 98% of its kinetic energy on Tl (60% on Tl1 and 38% on Tl2); and the lowest mode of the waves that double the cell, at q = (0, 0, 1/2), is 6 cm⁻¹, with 67% of its kinetic energy on Tl (35% on Tl2 and 32% on Tl1) and 24% on S. Under 40 cm⁻¹ the fit can be off by tens of cm⁻¹, and can hide a weak instability. A mode can be low because its atoms are heavy, so these shares needn't show which atom is held most loosely.", "At 600 K its phonons are strongly damped. Heat then also shifts their frequencies, which is left out, and can change the value by a third or more.", "In its harmonic spectrum, by frozen waves, a mode at Γ or on the zone's boundary is too soft, beside the calculation's noise, to be sure of its frequency or that it's real.", "The remaining notes are on the crystal's structure and ground state.", "Learned potentials relaxed some other structures of this formula and put them higher, and DFT didn't calculate them, so one may still be lower."]}, "run_times": {"this_property": ["Drawing of randomly displaced supercells: 3 s on 4 vCPUs (AMD EPYC).", "r²SCAN+rVV10 single point, 74 runs: from 8 s (96 atoms, 2 k-points) to 67 s (160 atoms, 2×2×2 k-mesh) on 16 vCPUs (AMD EPYC), summing to 28 min.", "r²SCAN DFPT permittivity and Born charges with their ground state (32 atoms, 24 k-points, further k-points of its own for the field's response): 61 s on 16 vCPUs (AMD EPYC).", "phono3py and FourPhonon, phonon Boltzmann transport with three-phonon scattering and randomly sampled four-phonon processes, after a fit of force constants to given forces (32 atoms, 150 three-phonon q-points): 12 min on 16 vCPUs (AMD EPYC).", "Together these used 11 vCPU-hours."]}}